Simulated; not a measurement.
{"formula": "K2NbBrCl6", "space_group": "P1", "property": "refractive index and optical absorption", "method": {"name": "r²SCAN+rVV10 by independent particles, moved to HSE06's gap, without excitons, local fields, phonons or spin–orbit coupling", "program": "dft", "known_error": "In our tests on 54 crystals with direct gaps over 1.2 eV, it missed the refractive index measured below the gap by 3% on average, while Abbe numbers were about a quarter too high, and absorption near the edge was often only half the measured."}, "notes": ["The onsets share the error of HSE06's gap. We have no test on such crystals, and in our tests on other compounds of early transition metals HSE06 was usually wider than the measured gap, mostly an edge of absorption, by 0.4 to 1.0 eV."], "caution": "Some of these results are doubtful; see the notes after them.", "values": {"refractive_index_at_long_wavelengths": 1.94, "electronic_permittivity": 3.76, "refractive_index_at_589_nm": 1.67, "refractive_index_at_589_nm_by_polarisation": {"at 14° from c": 1.57, "at 8° from a": 1.79, "nearly perpendicular to the ac plane": 1.89}, "birefringence_at_long_wavelengths": 0.269, "birefringence_at_589_nm": 0.314, "abbe_number": null, "onset_of_direct_absorption_at_1_per_μm_eV": 1.66, "onset_above_band_gap_eV": 0.0, "onset_of_direct_absorption_at_10_per_μm_eV": 1.73, "direct_absorption_at_589_nm_per_μm": 14, "efficiency_of_an_ideal_solar_cell_0.5_μm_thick_by_direct_absorption_percent": 23.5}, "structure": {"cell": {"a": 6.526, "b": 6.917, "c": 8.659, "alpha": 75.76, "beta": 83.64, "gamma": 62.28}, "sites": [["K", "1a", 0, 0, 0], ["K", "1a", 0.3999, 0.3556, 0.6245], ["Nb", "1a", 0.306, 0.3188, 0.1393], ["Br", "1a", 0.9357, 0.2633, 0.6489], ["Cl", "1a", 0.1166, 0.5915, 0.2948], ["Cl", "1a", 0.2203, 0.0575, 0.3166], ["Cl", "1a", 0.422, 0.5556, 0.9372], ["Cl", "1a", 0.4954, 0.0423, 0.9767], ["Cl", "1a", 0.6518, 0.1974, 0.2791], ["Cl", "1a", 0.9609, 0.4766, 0.9956]], "relaxed_in": "r²SCAN+rVV10", "starting_structure": "a calculated one from the Alexandria database"}, "ground_state": {"method": "r²SCAN+rVV10", "program": "dft", "energy_above_hull_meV_per_atom": 80, "magnetic_order": "none"}, "notes_on_the_results": {"notes": ["Every transition is moved up by 0.58 eV, which makes the least direct gap 1.66 eV, as in HSE06. That is also its band gap.", "The transition across r²SCAN+rVV10's least direct gap, at Γ, is weak: its Kane energy 2|p|²/m is 0.10 eV, as a mean over polarisations. No transition at that point up to 3.0 eV higher has a mean Kane energy of 1 eV. But absorption is strong just above that gap, so the transition across the least direct gap doesn't describe the edge.", "Some polarisation reaches 1 per μm at 1.66 eV, and at 1.90 eV all of them do, a spread of 0.25 eV. The first polarisation lies along c and the last nearly perpendicular to the ac plane, 90° apart.", "Up to 9 eV, the mean ε₂, smoothed by 0.1 eV, has 5 peaks, of which the lowest in energy and the most prominent are 3.3 at 1.9 eV, 5.3 at 4.4 eV, 3.1 at 6.9 eV and 3.5 at 8.3 eV.", "Light of 589 nm lies above the direct gap, so the index there is the real part of a complex one, which we haven't tested and which can change fast with the wavelength. The mean index doesn't rise from 656 nm to 486, where it is 2.16 and 1.58, so it has no Abbe number.", "Sunlight (AM1.5G) offers 23.9 mA/cm² above the band gap of 1.66 eV, of which a film 500 nm thick on a mirror, with no reflection at its front, absorbs 18.9. With only the radiative loss of a perfect absorber with that gap, a film's efficiency would be 23.5%.", "Spin–orbit coupling, which is left out, narrows the band gap by 0.08 eV, and may move the onsets by as much.", "The remaining notes are on the crystal's structure and ground state.", "The crystal's relaxation moved far from the starting structure.", "Started from a learned potential's guess instead, DFT relaxes the crystal into another form, with space group P1 and 32.42 Å³ per atom, which is 9 meV per atom lower, and which the energy above the hull doesn't count.", "At its size, the gap in r²SCAN+rVV10 is typically 20 to 40% too narrow, by our tests, and can be under half the real one."]}, "run_times": {"this_property": ["HSE06 single point with band energies (10 atoms, 48 k-points, bands at 5 k-points): 36 s on 32 vCPUs (Intel Xeon).", "r²SCAN+rVV10 single point with independent-particle optics (10 atoms, 60 k-points, 103 bands, k·p interpolation between the k-points): 80 s on 4 vCPUs (Intel Xeon).", "r²SCAN+rVV10 single point with independent-particle optics (10 atoms, 60 k-points, 1 k-point for the optics, 22 empty bands): 34 s on 16 vCPUs (Intel Xeon).", "Together these used 34 vCPU-minutes."]}}